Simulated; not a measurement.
{"formula": "Sr2AuP", "space_group": "Fm-3m", "property": "band gap under pressure", "method": {"name": "r²SCAN+rVV10, from cells of slightly less and more volume with the shape and atoms relaxed, at 0 K", "program": "dft", "known_error": "In our tests of r²SCAN on nine mostly stiff crystals without moments, the gap's dE/d ln V was on average 1.0 eV from the measured one and its dE/dP 7 meV per GPa, though a soft crystal's error per GPa can be many times that."}, "notes": ["The slopes leave out spin–orbit coupling, which can change them."], "caution": "Some of these results are doubtful; see the notes after them.", "structure": {"cell": {"a": 7.466}, "sites": [["Sr", "8c", 0.25, 0.25, 0.25], ["Au", "4a", 0, 0, 0], ["P", "4b", 0.5, 0.5, 0.5]], "relaxed_in": "r²SCAN+rVV10", "starting_structure": "a calculated one from the Alexandria database"}, "values": {"gap_slope_with_pressure_meV_per_GPa": -14.4, "gap_slope_with_log_volume_eV": 0.75, "least_direct_gap_slope_with_log_volume_eV": 0.74, "hydrostatic_bulk_modulus_GPa": 51.8}, "ground_state": {"method": "r²SCAN+rVV10", "program": "dft", "energy_above_hull_meV_per_atom": 61, "band_gap_eV": 0.8, "band_gap_with_spin_orbit_eV": 0.74, "magnetic_order": "none"}, "notes_on_the_results": {"notes": ["With 2% less and more volume (steps of 0.02 in ln V), and the shape and atoms relaxed, the pressure changes by +1.08 and −0.99 GPa, which is a bulk modulus of 51.8 GPa.", "The r²SCAN+rVV10 gap changes by −15 meV when squeezed and by +15 meV when stretched, so dE/d ln V is 0.75 eV and dE/dP is −14.4 meV per GPa.", "The least direct gap changes by −17 meV when squeezed and by +12 meV when stretched, so its dE/d ln V is 0.74 eV and its dE/dP is −14.3 meV per GPa.", "A slope of under 1 eV in the volume is within the method's error, so even its sign is unsure.", "The remaining notes are on the crystal's structure and ground state.", "Another structure of this formula, one from Alexandria in space group P2_1/m, lies 24 meV per atom below the crystal.", "At its size, the gap in r²SCAN+rVV10 is typically 20 to 40% too narrow, by our tests, and can be under half the real one."]}, "run_times": {"this_property": ["r²SCAN+rVV10 relaxation in a fixed cell, 3 runs (4 atoms, 7×7×7 k-mesh, 1 step): 7 s each on 4 vCPUs (Intel Xeon), summing to 21 s.", "r²SCAN+rVV10 single point with band energies, 3 runs (4 atoms, 6×6×6 k-mesh, bands at 24 k-points): 7 s each on 4 vCPUs (Intel Xeon), summing to 21 s.", "Together these used 2.8 vCPU-minutes."]}}